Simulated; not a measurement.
{"formula": "Cu5Au4Al", "space_group": "P-1", "property": "relaxed structure and formation energy", "method": {"name": "r²SCAN", "program": "our DFT code", "known_error": "On alloys and other crystals with few anions or none in our tests, it missed measured formation enthalpies by 0.05 eV per atom and volumes by 1.5% on average. Its competing phases and elements may have used any of our builds. Put on one zero, their energies agreed within 0.13 meV per atom in nine of ten, but about one magnetic run in fifty ended in another state."}, "notes": ["A learned potential took the relaxation's first steps, and DFT finished it. No distortion of lower symmetry was looked for, except any that an order of spins or orbitals brings, so the crystal may be unstable against one.", "The values with spin–orbit coupling rest on a further run, with no atom moved. All the others leave it out. In our tests on six compounds, our DFT code and VASP differed by 0.01 eV per atom on average in the coupling's effect on the formation energy.", "The hull is built from a list of measured and predicted phases of these elements, in the same method. Most of those were relaxed by a learned potential and then loosely by DFT, which in a few left the potential's cell as it was.", "In our tests the cohesive energies of 22 transition metals missed by 0.4 eV per atom on average, and a compound carries its elements' errors in proportion.", "The states at the Fermi level are averaged over about 0.1 eV.", "A label such as Cu1 counts that element's sites, in the structure's order.", "The formation energy is relative to fcc Cu, fcc Au and fcc Al.", "Our list of phases has no other structure of this formula, so none was compared."], "structure": {"cell": {"a": 4.591, "b": 5.393, "c": 6.223, "alpha": 76.39, "beta": 74.41, "gamma": 77.51}, "sites": [["Cu", "1a", 0, 0, 0], ["Cu", "2i", 0.2155, 0.2857, 0.6101], ["Cu", "2i", 0.4061, 0.0939, 0.1922], ["Au", "2i", 0.1886, 0.7976, 0.6149], ["Au", "2i", 0.3744, 0.6067, 0.2023], ["Al", "1c", 0, 0.5, 0]], "relaxed_in": "r²SCAN", "before_relaxation": {"source": "a calculated one from the Alexandria database", "space_group": "P-1", "cell": {"a": 4.651, "b": 5.462, "c": 6.274, "alpha": 77.27, "beta": 74.29, "gamma": 77.76}, "sites": [["Cu", "1a", 0, 0, 0], ["Cu", "2i", 0.2172, 0.2834, 0.6087], ["Cu", "2i", 0.4081, 0.0935, 0.1927], ["Au", "2i", 0.1854, 0.7956, 0.6169], ["Au", "2i", 0.3744, 0.6068, 0.2024], ["Al", "1c", 0, 0.5, 0]]}}, "values": {"formation_energy_eV_per_atom": -0.123, "energy_above_hull_meV_per_atom": 10, "cohesive_energy_eV_per_atom": 3.8, "band_gap_eV": 0.0, "states_at_fermi_level_per_eV_per_atom": 0.29, "unenhanced_sommerfeld_coefficient_mJ_per_K2_per_mol_of_atoms": 0.68, "density_g_per_cm3": 13.22, "volume_Å3_per_atom": 14.23, "magnetic_order": "none", "formation_energy_with_spin_orbit_eV_per_atom": -0.137, "band_gap_with_spin_orbit_eV": 0.0, "states_at_fermi_level_with_spin_orbit_per_eV_per_atom": 0.29, "dimensions_of_bonding": 3, "is_polar": false, "nearest_neighbours_Å": {"Au–Al": 2.6, "Cu–Cu": 2.62, "Cu–Au": 2.64}, "neighbours": {"Cu1": "6 Cu (2 at 2.62 and 4 at 2.66 Å), 2 Al at 2.70 Å and 4 Au (2 at 2.71 and 2 at 2.72 Å) [cuboctahedron]", "Cu2": "4 Cu at 2.62 to 3.02 Å, 7 Au at 2.64 to 2.77 Å and 1 Al at 2.78 Å [cuboctahedron]", "Cu3": "6 Au at 2.65 to 2.79 Å, 5 Cu (2 at 2.66, 2 at 2.67 and 1 at 2.87 Å) and 1 Al at 2.81 Å [cuboctahedron]", "Au1": "1 Al at 2.60 Å, 8 Cu at 2.65 to 2.79 Å and 3 Au (1 at 2.83, 1 at 2.84 and 1 at 2.87 Å) [cuboctahedron]", "Au2": "2 Al at 2.61 and 2.80 Å, 7 Cu at 2.64 to 2.75 Å and 3 Au (1 at 2.84 and 2 at 2.87 Å) [cuboctahedron]", "Al": "6 Au (2 at 2.60, 2 at 2.61 and 2 at 2.80 Å) and 6 Cu (2 at 2.70, 2 at 2.78 and 2 at 2.81 Å) [cuboctahedron]"}, "lowest_mixture_of_other_formulas": [{"formula": "Cu3Au4Al", "space_group": "I4/mmm", "share_of_atoms": 0.6, "formation_energy_eV_per_atom": -0.16, "structure_is_from": "Alexandria"}, {"formula": "Cu3Au", "space_group": "Pm-3m", "share_of_atoms": 0.3, "formation_energy_eV_per_atom": -0.041, "structure_is_from": "the Materials Project"}, {"formula": "Cu2AuAl", "space_group": "Pmmn", "share_of_atoms": 0.1, "formation_energy_eV_per_atom": -0.245, "structure_is_by_analogy": true}], "energy_above_that_mixture_meV_per_atom": 10}, "notes_on_the_results": {"notes": ["The relaxed crystal is itself among the listed phases, one from Alexandria.", "No lower state came from starting with parallel spins."]}, "run_times": {"relaxation_and_ground_state": ["The learned potential PET-MAD, first guess at the structure, which DFT may not use (10 atoms): 15 s on 4 vCPUs (Intel Xeon).", "Our DFT code, r²SCAN single point (10 atoms, 60 k-points, spin-polarised): 23 s on 4 vCPUs (Intel Xeon).", "Our DFT code, r²SCAN single point, 4 runs (10 atoms): from 6 s (240 k-points, light settings) to 16 s (672 k-points) on 16 vCPUs (AMD EPYC), summing to 44 s.", "Our DFT code, r²SCAN relaxation, 2 runs (10 atoms): 18 s (270 k-points, 7 steps) and 35 s (672 k-points, 6 steps) on 16 vCPUs (AMD EPYC).", "Our DFT code, r²SCAN single point with band energies (10 atoms, 360 k-points, bands at 799 k-points): 24 s on 16 vCPUs (AMD EPYC).", "Our DFT code, r²SCAN single point with density of states (10 atoms, 140 k-points, 1,120-point k-mesh for the density of states): 16 s on 16 vCPUs (AMD EPYC).", "Our DFT code, r²SCAN+SOC single point with density of states (10 atoms, 140 k-points, 1,120-point k-mesh for the density of states): 74 s on 16 vCPUs (AMD EPYC).", "Together these used 59 vCPU-minutes."]}}